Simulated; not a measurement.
{"material": "amorphous Si₉₁Ba₉ oxide", "nominal_atomic_percent": {"Ba": 3.09, "O": 65.64, "Si": 31.27}, "how_its_cells_were_made": "The learned potential PET-MAD-S 1.6 cooled 6 melts of about 99 atoms (starting temperature 4200 to 4500 K) at 93 to 99 K/ps, with its pressure corrected to DFT's, to 45% of their starting temperature, and then to 300 K in a few ps. VASP, in r²SCAN+rVV10 without spin, then relaxed each glass's atoms and volume at 0 K. Springs kept the hot anions from pairing. So fast a quench leaves more disorder than a real glass has, and the composition may really crystallise or unmix.", "cell": "Number 2 of 6. One cell's values scatter about the glass's.", "atoms_in_the_cell": {"Ba": 3, "O": 65, "Si": 31}, "structure": {"method": "A learned potential's quench, last relaxed in r²SCAN+rVV10 by our DFT code.", "cubic_cell_side_angstrom": 11.435, "positions_angstrom": {"Ba": [[10.47, 4.94, 1.51], [3.21, 10.36, 1.4], [9.32, 1.01, 9.38]], "O": [[1.15, 0.91, 2.39], [11.17, 4.06, 9.26], [4.51, 8.3, 6.0], [3.76, 5.72, 5.92], [8.59, 5.54, 5.6], [11.42, 10.06, 2.04], [6.48, 9.57, 3.52], [5.38, 1.43, 10.78], [6.87, 3.25, 4.31], [2.25, 3.83, 10.04], [10.1, 6.04, 7.83], [10.01, 8.69, 0.3], [9.6, 2.77, 11.32], [3.57, 4.73, 0.87], [8.3, 3.07, 2.11], [10.82, 7.37, 2.37], [10.2, 0.14, 6.56], [4.39, 9.81, 9.95], [4.81, 4.01, 10.14], [5.95, 9.56, 7.88], [1.05, 7.93, 10.79], [6.44, 8.04, 9.89], [9.92, 1.0, 1.88], [8.17, 7.69, 4.26], [1.51, 3.46, 7.46], [6.12, 6.34, 5.14], [2.05, 10.84, 9.63], [5.5, 10.74, 5.65], [8.46, 10.19, 5.08], [10.9, 4.44, 6.0], [0.92, 3.4, 1.36], [5.53, 6.72, 7.73], [3.32, 2.38, 1.98], [7.75, 0.99, 0.42], [6.68, 0.7, 3.87], [4.79, 2.15, 8.25], [3.2, 6.26, 10.29], [5.59, 10.83, 1.04], [6.85, 10.76, 10.12], [2.62, 8.36, 8.76], [2.03, 1.2, 0.05], [10.49, 6.32, 10.49], [7.56, 5.38, 3.12], [6.56, 1.75, 6.33], [8.06, 7.56, 7.89], [7.3, 5.53, 9.22], [3.55, 10.36, 7.44], [10.39, 8.49, 9.18], [0.83, 1.7, 9.2], [10.13, 8.74, 6.55], [8.76, 3.87, 7.62], [5.74, 3.67, 1.93], [1.89, 4.05, 5.01], [4.15, 11.0, 3.46], [0.17, 2.08, 5.56], [4.24, 3.11, 5.78], [7.05, 2.9, 9.37], [8.92, 1.8, 5.01], [1.07, 6.26, 8.78], [10.81, 0.09, 4.09], [6.16, 4.14, 7.27], [8.99, 9.44, 2.57], [8.69, 10.07, 7.89], [11.13, 11.36, 10.73], [3.92, 4.52, 3.52]], "Si": [[8.01, 9.23, 3.82], [1.14, 3.26, 9.03], [3.45, 4.7, 10.7], [7.59, 6.24, 4.52], [11.15, 0.16, 2.5], [10.85, 7.95, 10.63], [0.78, 3.5, 6.02], [8.91, 1.95, 1.03], [2.03, 7.2, 9.68], [5.94, 9.56, 9.5], [1.78, 2.1, 1.44], [6.79, 6.99, 8.7], [3.48, 4.36, 5.07], [4.86, 9.74, 6.69], [4.98, 6.77, 6.2], [7.07, 3.84, 2.82], [5.39, 2.75, 6.86], [9.38, 10.19, 6.38], [1.08, 0.52, 10.33], [6.35, 0.25, 0.0], [11.04, 5.65, 9.09], [5.45, 2.59, 9.69], [3.11, 9.89, 8.93], [9.34, 8.53, 7.98], [7.29, 1.79, 4.87], [9.57, 4.98, 6.71], [5.6, 10.88, 4.01], [10.35, 8.79, 1.92], [4.11, 3.79, 2.09], [10.38, 1.1, 5.24], [7.34, 4.15, 8.38]]}}, "density": {"method": "The volume that VASP's r²SCAN+rVV10 gave after the learned potential's quench.", "known_error": "It was 4% from the measured density (root mean square) in 45 oxide glasses and dense films.", "g_per_cm3": 2.58}, "thermal_conductivity": {"method": "Calculated by the harmonic theory of Allen and Feldman, in r²SCAN+rVV10 without spin, by our plane-wave PAW DFT code. That relaxed the cell's atoms again at its volume, to 0.003 eV/Å, and found its force constants by perturbation theory, at 500 eV and Γ. They were interpolated to 4×4×4 wavevectors, with the long-ranged forces of the Born charges. A mode's diffusivity sums its couplings to the others by the heat flux, and we gave that sum's delta function a Gaussian's standard deviation of 1.5 meV, which is four spacings of the lower half of the modes. The modes have Bose–Einstein statistics, and the structure is frozen at every temperature. Anharmonicity, the long free paths of sound waves, any electrons' heat and a film's interfaces are left out.", "known_error": "It usually reads low, and it failed its check on films. For about 55 bulk oxide glasses at room temperature, it gave a median 0.8 of the measured value, and 0.65 to 1.1 for eight in ten. About a quarter of those were measured as diffusivities, which we multiplied by our own heat capacities. For 19 oxide and nitride films the median was 0.8 too, but that range was 0.5 to 1.6, and it predicted the changes between one laboratory's films no better than assuming none. In–Zn and In–Ga–Zn oxides read 0.45 to 0.75, and no oxide of Hf or Zr could be checked. Other temperatures are nearly unchecked, and the cold values can be much lower still, as Si₃N₄'s was at 100 K.", "at_300_k_w_per_m_k": 0.797, "along_x_y_and_z_at_300_k_w_per_m_k": [0.749, 0.875, 0.765], "by_temperature_w_per_m_k": {"100 K": 0.387, "150 K": 0.545, "200 K": 0.656, "250 K": 0.736, "300 K": 0.797, "400 K": 0.881, "500 K": 0.935, "600 K": 0.971}}, "dielectric_response": {"method": "Perturbation theory in r²SCAN+rVV10 by our DFT code, on a shifted 2×2×2 mesh, with the ions' part from the harmonic modes at Γ. One soft mode can dominate that part in a cell.", "known_error": "These weren't themselves checked against measurements. In 356 oxide cells both constants were a median 2% above those of a method in VASP, whose static constant erred by about 25% against measured oxides. That one was 1.6 to 1.8 times too high for five of nine films with much La or Zr, and only 0.4 to 0.6 of the four highest measured constants, those of Nb₂O₅, SrTa₂O₆, LaLuO₃ and a bismuth borate.", "electronic_dielectric_constant": 2.26, "static_dielectric_constant": 4.79, "mean_born_charges_e": {"Ba": 2.57, "O": -1.64, "Si": 3.19}}, "run_times": ["r²SCAN+rVV10 relaxation, perturbation theory with a field and Allen–Feldman sums in our DFT code (99 atoms): 459 s on 16 vCPUs (AMD EPYC)."]}